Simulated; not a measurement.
{"material": "amorphous SnO₂", "defect": "Nb in place of Sn", "method": "These results are calculated by density functional theory, in the hybrid HSE06 unless a key names another functional. The film is modelled by 6 periodic cells, with no surface, which were chosen from 8 for a low energy and a wide gap. First the learned potential PET-MAD-S 1.6 quenched them from the melt at about 60 K/ps, with springs to keep hot anions from pairing. r²SCAN then aged each by keeping whichever of over 100 local disturbances lowered it, and r²SCAN+rVV10 relaxed it to zero stress. Plain r²SCAN then relaxed its atoms once more. Each site is a random Sn atom of a cell. The film only relaxes about the defect, and isn't melted or annealed with it, so an impurity that was there during growth may be bonded otherwise. Our plane-wave PAW DFT code relaxed each charge at fixed volume and spin, first in r²SCAN (500 eV) from distorted starts and from the neighbouring charges' structures, and then in HSE06 (450 eV) from the best of those, at the k-point (¼, ¼, ¼), with Γ too for the band edges. Spin–orbit coupling and zero-point motion are left out. Charged cells have Kumagai and Oba's correction, and vertical levels that of Gake et al., both in our own code, with the film's dielectric constants from perturbation theory in r²SCAN, at Γ in one to three of its cells.", "known_error": "In our tests, mostly on vacancies, H and main-group guests in oxides and nitrides, a site's thermodynamic level in HSE06 moved by 0.05 eV in VASP at the same structures (root mean square), by 0.2 in a cell four times as large, and by 0.2 with 60% more starts, which moved a mean of six sites by 0.1. Most hardly moved, and a few by 1 eV or more. Those starts moved HSE06's vertical levels by 0.4 eV, and formation energies in both HSE06 and r²SCAN by 0.2, apart from two sites in Si₃N₄. Where we compared them, HSE06's gaps of such cells lay from about 1.5 eV under measured ones (SiO₂ and AlN) to about 1 over (Nb₂O₅), so whether a level near an edge is in a real film's gap isn't settled.", "check_against_measurements": "In HSE06, eleven vertical levels in amorphous oxides were 0.9 eV from measured absorption, photoemission and detrapping energies (root mean square), which misses our bar of 0.6, though an absorption also has the attraction that these leave out. The error in a change was 1.2 eV, against 2.1 for predicting none. HSE06's thermodynamic levels in two silicate glasses failed against redox potentials in melts: under 80% of pairs were in order, and changes were worse than predicting none. A melt compensates each charge and these cells don't, and the errors follow the defect's charge, by about 1 eV for each unit.", "definitions": "A level is the Fermi level at which two relaxed charges are equal in energy, whatever barrier lies between them. A vertical level keeps the atoms of its first charge, and has no attraction between electron and hole. Each method's edges are its own highest filled and lowest empty levels of the same cell with nothing added. They can be tail states, and they and the film's own traps can lie on the miscoordinated atoms that a fast quench leaves. U is the level at which a charge gains an electron less that at which it loses one. It is given only at sites where every carrier is on or beside the defect, and the spin on the Nb changes in both steps with no bond between anions made or broken, so its mean needn't be the difference of the mean levels. A carrier counts as spread if under about half of it lies in a sphere of 15 atoms' volume. So small a cell can't hold a shallow, hydrogen-like state. A state with no unpaired electron is spin-restricted. Each method has its own state of each charge, which is the lowest that it found, except that one with a spread carrier has to be 0.7 eV lower to count, and one with a carrier trapped elsewhere 0.5 eV. Charges that weren't tried can be lower, as the film itself can trap further carriers. A bond is any contact within 0.45 Å of the covalent radii's sum that no third atom bridges at over 80°. Formation energies have the Fermi level at the method's own valence edge, and exchange atoms with bcc Nb and grey Sn. They leave out what the glass itself gained, where undoing the defect shows a gain. If the Nb held all the change, its formal valence would be the charge plus 4. An atom's spin or share is that in its Voronoi cell.", "charges_tried": ["+1", "0", "−1"], "site": "4 of 6", "place_angstrom": [2.14, 8.26, 10.86], "bonds_of_the_Sn_that_was_there_in_r2scan": "O at 1.97, O at 2.00, O at 2.13, O at 2.17, O at 2.19, O at 2.30 Å", "the_host_cells_atoms_by_number_of_bonds_in_r2scan": {"O": {"2": 5, "3": 63, "4": 2}, "Sn": {"5": 5, "6": 28, "7": 2}}, "structure_before_relaxing_made_from_the_r2scan_host": {"lattice_angstrom": [[11.402, 0.117, -0.238], [0.113, 10.797, -0.205], [-0.235, -0.208, 10.659]], "positions_angstrom": {"O1": [2.22, 2.74, 1.47], "O2": [10.14, 9.42, 7.21], "O3": [3.36, 10.48, 5.67], "O4": [4.82, 5.14, 2.69], "O5": [4.59, 1.64, 4.82], "O6": [10.45, 1.57, 7.45], "O7": [7.07, 0.49, 0.12], "O8": [5.17, 8.5, 3.96], "O9": [1.44, 6.41, 10.57], "O10": [8.91, 8.32, 10.08], "O11": [3.49, 7.62, 2.02], "O12": [1.9, 9.0, 4.28], "O13": [7.4, 3.14, 1.18], "O14": [3.77, 1.87, 7.65], "O15": [5.37, 4.97, 5.31], "O16": [0.15, 0.41, 1.94], "O17": [3.04, 10.52, -0.05], "O18": [6.83, 8.38, 1.45], "O19": [1.16, 1.47, 4.65], "O20": [9.75, 6.86, 6.24], "O21": [1.24, 2.93, 6.63], "O22": [5.2, -0.11, 2.29], "O23": [4.04, 1.62, 10.19], "O24": [9.22, 9.83, 1.95], "O25": [0.78, 7.86, 6.42], "O26": [7.32, 1.51, 8.49], "O27": [4.08, 4.76, 0.13], "O28": [5.25, 10.15, 8.38], "O29": [9.71, 6.1, 0.91], "O30": [0.21, 1.46, 10.11], "O31": [10.88, 10.2, 4.36], "O32": [9.63, 2.24, 1.26], "O33": [7.23, 6.4, 6.62], "O34": [8.12, 0.89, 6.21], "O35": [3.98, 7.84, 10.3], "O36": [1.44, 0.55, 8.09], "O37": [11.1, 7.4, 3.46], "O38": [4.69, 7.66, 6.62], "O39": [7.44, 8.8, 7.42], "O40": [0.36, 9.16, 9.96], "O41": [5.99, 3.77, 9.64], "O42": [0.21, 4.2, 0.44], "O43": [2.89, 9.01, 8.07], "O44": [4.55, 4.91, 7.85], "O45": [6.12, 10.11, 5.53], "O46": [9.46, 0.08, 9.95], "O47": [8.53, 8.98, 4.76], "O48": [6.99, 6.7, 4.02], "O49": [4.88, 2.65, 2.16], "O50": [3.11, 3.71, 5.02], "O51": [2.17, 5.82, 7.39], "O52": [9.02, 3.25, 9.31], "O53": [7.16, 3.84, 6.95], "O54": [2.89, 0.24, 3.04], "O55": [7.54, 0.88, 3.23], "O56": [1.36, 5.55, 2.45], "O57": [0.16, 5.04, 5.16], "O58": [2.07, 3.61, 9.36], "O59": [10.77, 6.77, 8.64], "O60": [11.27, 3.57, 2.83], "O61": [9.79, 1.86, 4.08], "O62": [2.92, 6.83, 4.86], "O63": [10.98, 4.37, 7.98], "O64": [6.67, 5.95, 1.2], "O65": [8.96, 4.8, 3.41], "O66": [6.96, 3.39, 4.07], "O67": [8.33, 5.88, 9.1], "O68": [6.23, 6.97, 9.26], "O69": [9.41, 3.76, 5.83], "O70": [1.0, 8.77, 1.81], "Sn71": [8.86, 0.12, 4.51], "Sn72": [2.14, 4.84, 0.61], "Sn73": [2.79, 1.8, 5.85], "Sn74": [1.85, 7.33, 3.16], "Sn75": [6.54, 5.22, 8.24], "Sn76": [3.58, 5.39, 6.1], "Sn77": [9.15, 7.83, 8.05], "Sn78": [5.74, 4.19, 1.05], "Sn79": [10.49, 8.4, 5.16], "Sn80": [8.48, 2.84, 2.86], "Sn81": [4.77, 8.16, 8.59], "Sn82": [5.46, 7.08, 2.52], "Sn83": [7.95, 7.13, 0.25], "Sn84": [10.74, 5.54, 2.77], "Sn85": [0.23, 2.34, 1.35], "Sn86": [2.69, 8.52, 6.11], "Sn87": [0.23, 5.89, 7.07], "Sn88": [6.62, 8.07, 5.49], "Sn89": [11.21, 3.16, 4.88], "Sn90": [10.58, 9.77, 0.51], "Sn91": [3.67, 1.19, 1.41], "Sn92": [4.03, 3.37, 9.06], "Sn93": [10.11, 5.09, 9.69], "Sn94": [1.11, 10.56, 3.38], "Sn95": [3.26, 0.17, 8.91], "Sn96": [7.62, 4.99, 5.15], "Sn97": [8.7, 2.59, 7.31], "Sn98": [7.24, 10.33, 1.57], "Sn99": [11.01, -0.07, 8.61], "Sn100": [0.64, 2.56, 8.49], "Sn101": [4.91, 3.5, 4.0], "Sn102": [6.89, 10.73, 7.26], "Sn103": [8.13, 1.72, 10.36], "Sn104": [4.68, 10.48, 4.02], "Nb105": [2.14, 8.26, 10.86]}}, "gap_in_hse06_ev": 2.2, "gap_in_r2scan_ev": 1.12, "levels": [{"charges": "+1/0", "above_valence_edge_in_hse06_ev": null, "below_conduction_edge_in_hse06_ev": null, "notes_on_hse06": ["Here there is no value, as a carrier is spread over the cell at charge 0."]}, {"charges": "0/−1", "above_valence_edge_in_hse06_ev": null, "below_conduction_edge_in_hse06_ev": null, "notes_on_hse06": ["Here there is no value, as a carrier is spread over the cell at charge 0 and −1."]}], "states_in_hse06": [{"charge": "+1", "unpaired_electrons": 0, "lowest_of_the_charges_tried_at_fermi_levels": "throughout the gap", "formation_energy_in_r2scan_ev": -5.87, "correction_included_in_hse06_ev": 0.14, "bonds_of_the_added_Nb": "O at 1.81, O at 1.84, O at 2.10, O at 2.13, O at 2.17, O at 2.26 Å", "unpaired_electrons_tried_in_either_method": [0], "starts": {"HSE06": 1, "r²SCAN": 6}, "largest_force_ev_per_angstrom": 0.035, "relaxed_positions_of_atoms_that_moved_over_0.15_angstrom": {"O9": [1.63, 6.5, 10.57]}}, {"charge": "0", "unpaired_electrons": 1, "carriers": "some spread over the cell", "bonds_of_the_added_Nb": "O at 1.81, O at 1.85, O at 2.08, O at 2.14, O at 2.17, O at 2.26 Å", "atoms_with_most_spin": [{"atom": "Sn82", "spin": 0.03, "from_the_added_atom_angstrom": 4.1, "bonds": "O at 2.02, O at 2.03, O at 2.12, O at 2.13, O at 2.15, O at 2.30 Å"}], "unpaired_electrons_tried_in_either_method": [1], "starts": {"HSE06": 2, "r²SCAN": 7}, "largest_force_ev_per_angstrom": 0.018, "relaxed_positions_of_atoms_that_moved_over_0.15_angstrom": {"O9": [1.64, 6.51, 10.55], "O11": [3.39, 7.74, 1.96]}}, {"charge": "−1", "unpaired_electrons": 0, "carriers": "some spread over the cell", "bonds_of_the_added_Nb": "O at 1.81, O at 1.85, O at 2.05, O at 2.16, O at 2.17, O at 2.25 Å", "other_minima": [{"uncorrected_energy_over_this_in_hse06_ev": 0.53, "unpaired_electrons": 2}], "unpaired_electrons_tried_in_either_method": [0, 2], "starts": {"HSE06": 4, "r²SCAN": 11}, "largest_force_ev_per_angstrom": 0.023, "relaxed_positions_of_atoms_that_moved_over_0.15_angstrom": {"O9": [1.64, 6.51, 10.54], "O11": [3.36, 7.76, 1.95]}}]}